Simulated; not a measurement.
{"formula": "K3Sr2RuO6", "space_group": "C2/m", "property": "magnetic ordering temperature, exchange couplings and magnons", "method": {"name": "r²SCAN fit to collinear orders' energies, with a classical Monte Carlo", "program": "The DFT code and UppASD 6.0.2", "known_error": "On insulators in our tests, it came within a quarter of the measured ordering temperature for 8 of 17, and was mostly too high."}, "notes": ["These values belong to the calculated collinear order, which may well not be the real one, and another order would have others.", "The couplings are from the energies of collinear orders, with the relaxed crystal held. 10 runs were made, in cells of up to 24 atoms. The k-meshes have 30 to 32 points.", "They are fitted to E = −Σ J e·e over pairs of unit vectors, so a positive J favours parallel spins. There are 5 couplings, out to 8.1 Å, which take in those of longer bonds. They have as many terms as there are energies, so nothing tests the fit.", "The model leaves out anisotropy, which can hold a collinear order against a small gain.", "The Curie–Weiss temperature is much rougher than an ordering temperature, and can have the wrong sign where couplings compete.", "A coupling's neighbours are the number of such pairs that an atom of its first site has, on average.", "With the same couplings, quantum spins S would have mean-field and Curie–Weiss temperatures (S + 1)/S times as large as these classical ones.", "The remaining notes are on the crystal's structure and ground state.", "r²SCAN can choose the wrong magnetic order, or give one to a crystal that really has none."], "caution": "Some of these results are doubtful; see the notes after them.", "structure": {"cell": {"a": 6.044, "b": 10.469, "c": 6.413, "beta": 108.45}, "sites": [["K", "2a", 0, 0, 0], ["K", "4g", 0, 0.3376, 0], ["Sr", "4h", 0, 0.167, 0.5], ["Ru", "2d", 0, 0.5, 0.5], ["O", "4i", 0.2881, 0, 0.6866], ["O", "8j", 0.2001, 0.3629, 0.6887]], "relaxed_in": "r²SCAN", "starting_structure": "a calculated one from the Alexandria database"}, "values": {"neel_temperature_K": null, "mean_field_temperature_K": null, "curie_weiss_temperature_K": -32, "model_keeps_the_order": false, "magnon_bandwidth_meV": null, "mean_spins_with_what_they_induce_μB": {"Ru": 3.0}, "chief_couplings": [{"pair": "Ru–Ru", "distance_Å": 6.04, "neighbours": 4, "spins": "opposed", "J_meV": -0.98}, {"pair": "Ru–Ru", "distance_Å": 6.04, "neighbours": 2, "spins": "parallel", "J_meV": -0.97}, {"pair": "Ru–Ru", "distance_Å": 6.41, "neighbours": 2, "spins": "opposed", "J_meV": -0.66}, {"pair": "Ru–Ru", "distance_Å": 7.29, "neighbours": 2, "spins": "opposed", "J_meV": -0.63}, {"pair": "Ru–Ru", "distance_Å": 8.09, "neighbours": 4, "spins": "parallel", "J_meV": 0.05}]}, "ground_state": {"method": "r²SCAN", "program": "dft", "energy_above_hull_meV_per_atom": 0, "magnetic_order": "antiferromagnetic"}, "notes_on_the_results": {"notes": ["All of one atom's couplings add up to: Ru +4.76 meV. In such a sum each counts as positive where it favours this order. In the model, parallel spins lie 6.5 meV per spin above this order, with the structure held.", "Cooled in UppASD, the model ends in a spiral or canted state, 0.05 meV per spin below this order. That gain is 2.2% of the cooled state's energy. In that state the Ru–Ru pairs at 6.04 Å that are parallel in this order have a mean cosine of +0.42, and the Ru–Ru pairs at 6.04 Å that are opposed in this order have a mean cosine of −0.84.", "In a classical Monte Carlo (UppASD) the cooled state orders at 11 K, against 19 K in mean field. Since that state isn't the collinear order that was calculated, neither of its temperatures is given as a value.", "The remaining notes are on the crystal's structure and ground state.", "Without a U, the gap in r²SCAN of a compound with moments on an open d shell can be several times too narrow.", "The ground state leaves out spin–orbit coupling, which is strong on Ru, and can change or remove the moments, and with them the order and any gap."]}, "run_times": {"this_property": ["r²SCAN single point, 10 runs (24 atoms, spin-polarised): from 5 s (30 k-points) to 14 s (32 k-points) on 16 vCPUs, summing to 85 s.", "UppASD, classical Heisenberg Monte Carlo temperature scan with the model's ground state (2 spins and 14 couplings per cell, supercells of some thousands of spins): 21 s on 16 vCPUs (Intel Xeon).", "Together these used 28 vCPU-minutes."]}}